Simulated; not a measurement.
{"formula": "YAg3Ni4O12", "space_group": "Im-3", "property": "Bader charges", "method": {"name": "r²SCAN+U (U = 2.4 eV on Ni), with Bader's analysis of the density", "program": "our DFT code", "known_error": "In our tests on over 100 crystals, our DFT code's and VASP's mean charges of an element differed by 0.01 e in the median, and by about 0.3 e at most, in perchlorates, where our DFT code's match a calculation with all the electrons."}, "notes": ["A Bader charge is not an oxidation state: in a salt it's usually smaller, and in an alloy it also counts how the atoms share the space.", "Our own script averages the atoms' charges, and gives any maximum of the density on a bond between two like atoms of a non-metal or metalloid to those atoms.", "Electrons between the atoms, as in an electride, count as an atom's unless the density has a maximum there.", "The remaining notes are on the crystal's structure and ground state.", "r²SCAN+U can choose the wrong magnetic order, or give one to a crystal that really has none."], "caution": "The crystal's structure or ground state is in some doubt; see the notes after the results.", "structure": {"cell": {"a": 7.373}, "sites": [["Ag", "6b", 0, 0.5, 0.5], ["Y", "2a", 0, 0, 0], ["Ni", "8c", 0.25, 0.25, 0.25], ["O", "24g", 0, 0.1782, 0.2931]], "relaxed_in": "r²SCAN+U (U = 2.4 eV on Ni)", "starting_structure": "a calculated one from the Open Quantum Materials Database"}, "values": {"mean_charges_e": {"Ag": 1.24, "Y": 2.29, "Ni": 1.48, "O": -0.99}, "mean_basin_volumes_Å3": {"Ag": 12.9, "Y": 11.6, "Ni": 7.3, "O": 10.1}}, "ground_state": {"method": "r²SCAN+U", "program": "our DFT code", "energy_above_hull_meV_per_atom": 0, "magnetic_order": "ferromagnetic"}, "notes_on_the_results": {"notes": ["The remaining notes are on the crystal's structure and ground state.", "The Ni ions lie on a symmetry axis and, by a rough count from the net moment, may have their d level partly filled, and no run started from a Jahn–Teller distortion that alternates from ion to ion. So r²SCAN+U could have missed a gap that needs such a distortion, or an order of the orbitals or charges.", "The crystal comes out as a metal with its U, which suits insulators: a U favours moments, and an order of charges or orbitals that would open a gap can be missed."]}, "run_times": {"this_property": ["Our DFT code, r²SCAN+U single point with Bader charges (20 atoms, 8×8×8 k-mesh, spin-polarised): 34 s on 16 vCPUs (AMD EPYC)."]}}